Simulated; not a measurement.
{"formula": "BeZnSn2As4", "space_group": "I-4", "property": "dielectric response", "method": {"name": "r²SCAN perturbation theory, at 0 K", "program": "dft", "known_error": "In our tests against measurements, in r²SCAN, electronic permittivities of main-group and closed-shell compounds were typically 4% too high (65 crystals), and static ones under 20 were 4% off (85, mostly measured at room temperature)."}, "notes": ["In our tests on crystals that have gaps under 1.5 eV and no Pb or Bi, the electronic permittivity was up to 40% off.", "The indices and the reflectance, at normal incidence, hold well below the gap and above the vibrations, and the polarisability is by Clausius and Mossotti's relation. A single permittivity is a mean over directions, and the single index and the reflectance follow from the mean electronic permittivity. The principal indices are listed lowest first, and the birefringence is their spread.", "Tensors have x along a and y in the plane of a and b, and a Born tensor is that of the atom at its site's listed position, with a row for each direction of the field. An element's sites are numbered in the structure's order.", "The listed frequencies are harmonic, at Γ and transverse, with each degenerate set given once. Stability away from Γ wasn't calculated.", "The static permittivity is for a cell that keeps its shape, so it leaves out any part from a piezoelectric strain.", "The values leave out spin–orbit coupling.", "The remaining notes are on the crystal's structure and ground state.", "With spin–orbit coupling a gap in r²SCAN is usually too narrow, so it needn't be nearer the real one than the gap without."], "caution": "Some of these results are doubtful; see the notes after them.", "values": {"static_permittivity": 14.4, "electronic_permittivity": 12.4, "ionic_permittivity": 2.01, "refractive_index": 3.52, "principal_refractive_indices": [3.481, 3.539, 3.539], "birefringence": 0.057, "reflectance_below_the_gap": 0.311, "electronic_polarisability_Å3_per_formula_unit": 35.8, "static_permittivity_tensor": [[14.4, 0, 0], [0, 14.4, 0], [0, 0, 14.3]], "electronic_permittivity_tensor": [[12.5, 0, 0], [0, 12.5, 0], [0, 0, 12.1]], "born_charges_e": [{"site": "Be", "mean": 1.24, "tensor": [[1.24, 0.35, 0], [-0.35, 1.24, 0], [0, 0, 1.25]]}, {"site": "Zn", "mean": 1.82, "tensor": [[1.77, -0.34, 0], [0.34, 1.77, 0], [0, 0, 1.92]]}, {"site": "Sn1", "mean": 2.36, "tensor": [[2.36, -0.38, 0], [0.38, 2.36, 0], [0, 0, 2.36]]}, {"site": "Sn2", "mean": 2.31, "tensor": [[2.19, 0.63, 0], [-0.63, 2.19, 0], [0, 0, 2.54]]}, {"site": "As", "mean": -1.93, "tensor": [[-1.73, -0.13, -0.07], [0, -2.05, -0.25], [0.02, -0.38, -2.02]]}], "infrared_active_frequencies_cm-1": [75, 90, 109, 109, 198, 214, 222, 226, 230, 243, 452, 497], "permittivity_that_each_adds": [0.02, 0.04, 0.18, 0.13, 0.22, 0.06, 0.04, 0.4, 0.6, 0.01, 0.22, 0.09], "other_optical_frequencies_cm-1": [181, 188, 207], "highest_polar_longitudinal_frequency_cm-1": 502}, "structure": {"cell": {"a": 5.73, "c": 11.554}, "sites": [["Be", "2a", 0, 0, 0], ["Zn", "2c", 0, 0.5, 0.25], ["Sn", "2b", 0, 0, 0.5], ["Sn", "2d", 0, 0.5, 0.75], ["As", "8g", 0.2119, 0.2362, 0.1197]], "relaxed_in": "r²SCAN", "starting_structure": "a calculated one from the Open Quantum Materials Database"}, "ground_state": {"method": "r²SCAN", "program": "dft", "energy_above_hull_meV_per_atom": 5, "magnetic_order": "none"}, "notes_on_the_results": {"notes": ["The k-mesh may be coarse for the vibrations. It wasn't refined further, since a small error in their forces would change the static permittivity by under 4%.", "The least direct gap is only 0.80 eV in r²SCAN, whose gaps are usually too narrow, so the electronic permittivity and the figures that follow from it may be too large. In our tests r²SCAN's ε∞ was 7% above measurement in GaAs, but 29% in Cu₂O, whose band edge has d states.", "Of the 2.01 that the ions add to the mean permittivity, 0.60 comes from the vibration at 230 cm⁻¹ (kinetic energy 59% As and 32% Sn), 0.40 from that at 226 cm⁻¹ (60% As, 27% Sn and 13% Zn) and 0.22 from that at 452 cm⁻¹ (93% Be). The lowest vibration that adds 0.1 or more is at 109 cm⁻¹ (45% As, 29% Zn and 24% Sn), and adds 0.18. The polar vibrations' mean frequency, weighted by what each adds and taken over inverse squares, is 189 cm⁻¹. That leaves out those under 109 cm⁻¹, which together add only 0.06.", "The lowest optical vibration's kinetic energy is 48% Sn, 39% As and 12% Zn, and the highest one's 93% Be.", "The remaining notes are on the crystal's structure and ground state.", "At its size, the gap in r²SCAN is typically 20 to 40% too narrow, by our tests, and can be under half the real one."]}, "run_times": {"this_property": ["r²SCAN DFPT Γ-point phonons, permittivity and Born charges with their ground state (8 atoms, 200 k-points, further k-points of its own for the field's response): 5.3 min on 4 vCPUs (Intel Xeon 6975P-C)."]}}